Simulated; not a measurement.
{"formula": "AgP2O6", "space_group": "Cmcm", "property": "Bader charges", "method": {"name": "r²SCAN, with Bader's analysis of the density", "program": "our DFT code", "known_error": "In our tests on over 100 crystals, our DFT code's and VASP's mean charges of an element differed by 0.01 e in the median, and by about 0.3 e at most, in perchlorates, where our DFT code's match a calculation with all the electrons."}, "notes": ["Sites are numbered by element in the order of the structure's list, and are given only where an element's atoms differ by 0.05 e or more.", "A Bader charge is not an oxidation state: in a salt it's usually smaller, and in an alloy it also counts how the atoms share the space.", "Our own script averages the atoms' charges, and gives any maximum of the density on a bond between two like atoms of a non-metal or metalloid to those atoms.", "The remaining notes are on the crystal's structure and ground state.", "r²SCAN can choose the wrong magnetic order, or give one to a crystal that really has none."], "caution": "The crystal's structure or ground state is in some doubt; see the notes after the results.", "values": {"mean_charges_e": {"Ag": 1.2, "P": 3.88, "O": -1.49}, "charges_of_unlike_sites_e": {"O1": -1.59, "O2": -1.43, "O3": -1.45}, "mean_basin_volumes_Å3": {"Ag": 15.5, "P": 2.8, "O": 14.8}}, "structure": {"cell": {"a": 10.102, "b": 9.009, "c": 4.985}, "sites": [["Ag", "4c", 0, 0.115, 0.25], ["P", "8g", 0.2176, 0.4134, 0.25], ["O", "8e", 0.3452, 0, 0], ["O", "8g", 0.1346, 0.9259, 0.25], ["O", "8g", 0.1655, 0.2589, 0.25]], "relaxed_in": "r²SCAN", "starting_structure": "a calculated one from the Open Quantum Materials Database"}, "ground_state": {"method": "r²SCAN", "program": "our DFT code", "energy_above_hull_meV_per_atom": 0, "magnetic_order": "antiferromagnetic"}, "notes_on_the_results": {"notes": ["The basins leave out 3% of the cell, where the density is under 0.001 electrons per bohr³.", "The remaining notes are on the crystal's structure and ground state.", "The crystal's relaxation began in space group C2/c with 18 atoms in the primitive cell, and ended within 0.03 Å of the higher symmetry of space group Cmcm.", "Without a U, the gap in r²SCAN of a compound with moments on an open d shell can be several times too narrow."]}, "run_times": {"this_property": ["Our DFT code, r²SCAN single point with Bader charges (36 atoms, 90 k-points, spin-polarised): 68 s on 16 vCPUs (AMD EPYC)."]}}